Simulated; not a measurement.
{"property": "core-level binding energies and their shifts (XPS)", "surface": "amorphous SiO₂ with 4.1 OH per nm²", "species": "HfCp2Cl2 (dichlorobis(cyclopentadienyl)hafnium), adsorbed whole. No atom of it is within bonding distance of the surface. It accepts 2 hydrogen bonds.", "structure_from": "r²SCAN+rVV10 in our DFT code relaxed it, after a search with a learned potential. It's the lowest structure found in which the adsorbate stays whole, and its reactions, which may lead lower, weren't searched for. In that functional it lies at -1.27 eV from the clean slab and the free adsorbate.", "series": ["Core levels after adsorption of compounds of Hf on amorphous SiO₂ with 4.1 OH per nm², changing the ligands", "Core levels after adsorption of HfCp2Cl2 on hydroxylated amorphous oxides, changing the oxide", "Core levels after adsorption of HfCp2Cl2 on the metals, nitrides and oxides that meet in selective deposition, changing the surface", "Core levels after adsorption of HfCp2Cl2 on amorphous SiO₂, changing how the surface is ended"], "slab": "The slab was cut from a glass that the learned potential PET-MAD-S 1.6 quenched from the melt, and that r²SCAN+rVV10 relaxed to zero stress. Its lower part is held, and the cut bonds there are capped with H or OH. That potential chose which silanols to condense, and annealed the top, and r²SCAN+rVV10 then chose among several forms. Here its cell has 60 O, 29 Si, 22 H, Hf, 10 C and 2 Cl in all, on 1.45 nm², which makes 0.69 of the added species per nm². This is one patch of 1.5 nm² of one glass, whose sites differ from each other and from other patches'. It has strained small rings, and hollows about 5 Å deep. The clean face is metastable, as a rearranged form of a slab of 101 atoms lies about 1.6 eV lower in r²SCAN+rVV10.", "definition": "A binding energy is the energy that takes one electron out of that atom's core shell, with the other electrons relaxed and the nuclei held, as in the main line of an X-ray photoelectron spectrum (XPS). It counts from the clean face's vacuum level, with the substrate's own lines held where they are on the clean face, as spectra are aligned in practice. A measured spectrum counts from the sample's Fermi level, and so lies several eV lower, so it's the distances between the lines here, the substrate's included, that compare with one. A shift is this line less the other, so that a positive one is a higher binding energy. Its initial-state part is the change in the depth of the shell's Kohn–Sham level without a hole, and its final-state part is the rest, which is negative where the hole is better screened. Satellites, multiplets and vibrations are left out.", "method": "Plane-wave PAW DFT in VASP 6.6.1, in r²SCAN, HSE06 and PBEsol, all on that one structure, with a cutoff of 450 eV, real-space projectors, Gaussian smearing of 0.05 eV, the Γ point, and the Coulomb kernel cut off across the vacuum. The PAW files are O, Si_GW, H, Hf_sv_GW, C and Cl_GW. Each energy is the difference of two self-consistent total energies, with and without the hole (ΔSCF). The hole is spherical and has no spin, and the rest of the core is frozen. The runs have no spin. The electron leaves the slab. Our own classical correction turns the thin slab, with a hole in every cell, into a thick solid with one hole. It treats the hole as a charge in a layered dielectric (after Komsa and Pasquarello, Phys. Rev. Lett. 110, 095505, 2013), whose permittivity is the slab's own answer to a field in r²SCAN. With a hole the bands' fillings are held, with few or no empty bands, so VASP's warnings of too few bands and of their order are expected. The energy is minimised until a step gains under 3 meV, or for at most 16 steps (twice, if those still gain over 30), in PBEsol from the ground state's orbitals, and then in each other functional from the last one's. That aims at the state which grows out of the ground state, though where the hole pulls an empty level down, electrons can drift into it. Charges are Bader's, from critic2, and count the hole's own. They're only a rough guide to a shift, since a hole makes its atom's basin swell, and the border between two atoms of one element moves easily. So a species' gain of Bader electrons overstates what the hole draws from the slab, most of all where its atom is bonded to the surface. A bond here is a distance within about 0.4 Å of the sum of two covalent radii.", "scale": "The calculation gives only differences, so each functional is made to match one measured line of each element, which no shift depends on: Hf 4f7/2 at 14.2 eV from the Fermi level in hafnium (as given by the X-Ray Data Booklet), with HSE06 made to match r²SCAN on HfCl4 gas instead; Cl 2p3/2 at 207.39 eV in HCl gas (as given by Beach, 1985); C 1s at 290.84 eV in CH4 gas (as given by Wang and Chong, 2025); O 1s at 539.9 eV in H2O gas (as given by Ozaki et al., 2016); Si 2p3/2 at 107.1 eV in SiH4 gas (our estimate from the 107.3 eV that Ozaki et al., 2016 give for Si 2p, which we take for the doublet's centre). ", "known_errors": "Our lab check was on OH, water and small molecules on oxides, half of them on TiO₂. r²SCAN missed 14 measured shifts between two lines of one element in one sample by 0.30 eV on average, or 11% of their mean size (HSE06 by 0.31 eV and PBEsol by 0.29 eV), and by 1.1 at most, and had the right sign in 14 of the 14 of 0.2 eV or more. It missed 4 distances between lines of unlike elements by 0.34 eV on average, or 0.16% (HSE06 by 0.26 eV and PBEsol by 0.53 eV), and by 0.5 at most. That met our own marks. It had no case like this one, with such a species on this sort of substrate, so these values' errors may be larger. A transition metal's own line in a compound is less sure: r²SCAN missed 6 measured shifts of Ti, Cr, Fe and Co between gases by 0.45 eV on average, or 18% (HSE06 by 0.30 eV). The scale of Hf is set in a metallic crystal, and carries over to other materials less well. On such scales r²SCAN's binding energies of gases were off from measurements by -0.1 to +0.1 eV for Sn, -1.2 to -0.3 eV for Ti, -1.1 to -0.3 eV for Cr, +0.3 to +0.4 eV for Fe and +0.2 to +0.9 eV for Co (at most 0.3%), and no other element was tested. A distance between such a line and another element's has that error too, and shifts between like compounds should be surer. On the molecules by which we chose the PAW files, r²SCAN's shifts differed on average from those of all-electron PySCF, whose whole core relaxes, by 0.04 eV for Hf (2%; 3 molecules; 0.25 eV in the final-state part alone), 0.09 eV for Cl (3%; 7 molecules; 0.03 eV in the final-state part alone), 0.05 eV for C (1%; 10 molecules; 0.03 eV in the final-state part alone), 0.03 eV for O (2%; 8 molecules; 0.05 eV in the final-state part alone) and 0.18 eV for Si (7%; 6 molecules; 0.11 eV in the final-state part alone). In tests on a few insulators and semiconductors, a line moved by 0.03 eV on average and 0.16 at most with the holes twice as far apart, at the same coverage (21 holes, in PBEsol); by 0.03 eV on average and 0.10 at most with a thicker slab (9 holes, in PBEsol); by 0.01 eV on average and 0.08 at most with a finer k-mesh (15 holes, in PBEsol); by 0.03 eV on average and 0.13 at most with a cutoff of 600 eV and exact projectors (9 holes, in r²SCAN). Between our thin slabs of one compound, the distance of the substrate's own lines from each other varies by up to about 0.4 eV (0.7 in SrTiO₃). No shift of a surface species from a free molecule was checked against measurements, and such a one also has the error of the face's vacuum level. The lines are for this coverage, and include the field of the species in the other cells. In three PBEsol tests outside metals, a quarter of the coverage moved a line by 0.14 to 0.37 eV, or 14 to 27% of the species' change to the vacuum level. A line also depends on its structure: bonds 0.02 Å shorter moved one molecule's Hf 4f by 0.22 eV.", "substrate": {"about": "Its own lines are of a hole on one atom near the clean slab's middle, which is only 5 Å under its outermost atoms, moved by their initial-state shifts to the mean of that element's atoms there.", "binding_energy_eV": {"Si 2p3/2": {"r²SCAN": 108.86, "HSE06": 108.91, "PBEsol": 108.59}, "O 1s": {"r²SCAN": 538.2, "HSE06": 538.17, "PBEsol": 538.16}}, "standard_deviation_of_those_atoms'_levels_in_r²SCAN_eV": {"Si": 0.18, "O": 0.16}, "electronic_permittivity_in_the_slab's_middle_in_r²SCAN": 2.3, "change_of_the_vacuum_level_from_the_clean_face's_in_r²SCAN_eV": -0.1}, "lines": [{"line": "Hf 4f7/2", "atom": "Hf1", "which_is": "Hf in HfCp2Cl2 (which has no bond to the surface), bonded to 2 Cl and 10 C", "atoms_like_it_with_itself": 1, "bond_lengths_ang": {"Cl": [2.39, 2.47], "C": "2.45 to 2.51"}, "height_over_the_clean_face's_outermost_heavy_atom_ang": 1.1, "binding_energy_eV": {"r²SCAN": 21.96, "HSE06": 21.82, "PBEsol": 21.67}, "shifts": [{"from": "free HfCp2Cl2's Hf bonded to 2 Cl and 10 C", "eV": {"r²SCAN": -0.25, "HSE06": -0.26, "PBEsol": -0.28}, "initial-state_part_in_r²SCAN_eV": 0.35, "final-state_part_in_r²SCAN_eV": -0.6}], "in_r²SCAN": {"bader_charge_without_and_with_the_hole_e": [2.18, 2.06], "species'_gain_of_bader_electrons_with_the_hole": 0.06, "correction_for_the_hole's_images_already_included_eV": 2.47}}, {"line": "Cl 2p3/2", "atom": "Cl2", "which_is": "Cl in HfCp2Cl2 (which has no bond to the surface), bonded to Hf", "atoms_like_it_with_itself": 1, "bond_lengths_ang": {"Hf": [2.39]}, "height_over_the_clean_face's_outermost_heavy_atom_ang": 2.6, "binding_energy_eV": {"r²SCAN": 204.06, "HSE06": 204.02, "PBEsol": 204.1}, "shifts": [{"from": "free HfCp2Cl2's Cl bonded to Hf", "eV": {"r²SCAN": -0.14, "HSE06": -0.15, "PBEsol": -0.18}, "initial-state_part_in_r²SCAN_eV": 0.42, "final-state_part_in_r²SCAN_eV": -0.56}], "in_r²SCAN": {"bader_charge_without_and_with_the_hole_e": [-0.65, 0.06], "species'_gain_of_bader_electrons_with_the_hole": 0.04, "correction_for_the_hole's_images_already_included_eV": 2.55}}, {"line": "Cl 2p3/2", "atom": "Cl3", "which_is": "Cl in HfCp2Cl2 (which has no bond to the surface), bonded to Hf", "atoms_like_it_with_itself": 1, "bond_lengths_ang": {"Hf": [2.47]}, "hydrogen_bonds": ["accepted from O, 2.21 Å from the H", "accepted from O, 2.19 Å from the H"], "height_over_the_clean_face's_outermost_heavy_atom_ang": -0.7, "binding_energy_eV": {"r²SCAN": 204.51, "HSE06": 204.48, "PBEsol": 204.54}, "shifts": [{"from": "free HfCp2Cl2's Cl bonded to Hf", "eV": {"r²SCAN": 0.32, "HSE06": 0.3, "PBEsol": 0.27}, "initial-state_part_in_r²SCAN_eV": 1.04, "final-state_part_in_r²SCAN_eV": -0.72}], "in_r²SCAN": {"bader_charge_without_and_with_the_hole_e": [-0.68, 0.02], "species'_gain_of_bader_electrons_with_the_hole": 0.1, "correction_for_the_hole's_images_already_included_eV": 2.37}}, {"line": "C 1s", "atom": "C4", "which_is": "C in HfCp2Cl2 (which has no bond to the surface), bonded to H, 2 C and Hf", "atoms_like_it_with_itself": 10, "bond_lengths_ang": {"H": [1.08], "C": [1.41, 1.42], "Hf": [2.49]}, "height_over_the_clean_face's_outermost_heavy_atom_ang": 0.8, "binding_energy_eV": {"r²SCAN": 290.07, "HSE06": 290.14, "PBEsol": 290.11}, "shifts": [{"from": "free HfCp2Cl2's C bonded to H, 2 C and Hf", "eV": {"r²SCAN": -0.47, "HSE06": -0.48, "PBEsol": -0.5}, "initial-state_part_in_r²SCAN_eV": 0.14, "final-state_part_in_r²SCAN_eV": -0.61}], "in_r²SCAN": {"bader_charge_without_and_with_the_hole_e": [-0.08, -1.32], "species'_gain_of_bader_electrons_with_the_hole": 0.05, "range_of_the_like_atoms'_initial-state_shifts_from_this_one_eV": [-0.06, 0.09], "correction_for_the_hole's_images_already_included_eV": 2.48}}], "agreement_of_the_functionals": {"shifts_whose_sign_they_agree_on": 4, "shifts_whose_sign_they_disagree_on": 0, "their_mean_span": "0.04 eV, or 14% of the shifts' mean size"}, "structure": {"about": "In Å, with z along the outward normal. The atoms with lines are numbered, and the rest of the species and the slab's nearest atoms follow.", "cell_ang": [[12.048, 0.0, 0.0], [-0.184, 12.041, 0.0], [0.0, 0.0, 24.0]], "atoms": ["Hf1 0.00 0.00 0.00", "Cl2 -1.63 0.96 1.46", "Cl3 -1.59 -0.44 -1.84", "C4 0.59 -2.40 -0.34", "C 1.65 -1.81 0.37", "C 1.16 -1.41 1.64", "C -0.20 -1.81 1.73", "C -0.56 -2.40 0.50", "H 2.66 -1.66 0.00", "H 1.73 -0.93 2.42", "H -0.85 -1.64 2.56", "H -1.53 -2.78 0.24", "H 0.64 -2.77 -1.35", "C 1.20 2.14 0.42", "C 2.17 1.19 0.01", "C 1.90 0.85 -1.34", "C 0.79 1.61 -1.77", "C 0.34 2.39 -0.68", "H 1.11 2.58 1.40", "H 2.97 0.80 0.61", "H 2.45 0.15 -1.94", "H 0.35 1.55 -2.75", "H -0.52 3.04 -0.67", "H -3.10 1.09 -1.41", "H -3.06 -2.06 -1.52", "O 4.55 -0.89 -1.16", "H 4.81 0.05 -1.30", "O -0.73 -8.50 -3.63", "O -0.98 -11.06 -4.75", "O 1.88 -4.97 -2.40", "O 3.38 -2.90 -2.35", "O -2.54 -7.89 -1.93", "O -3.64 -2.84 -1.56", "O 4.29 -0.89 -3.80", "Si -1.53 -9.53 -4.61", "Si 4.58 -1.81 -2.47", "O 0.07 -4.03 -4.06", "O -3.84 1.73 -1.48", "Si -1.52 -7.21 -2.98", "Si 0.68 -5.38 -3.38", "O -0.40 -6.17 -2.46", "O 5.52 1.47 -1.71", "Si 3.27 -4.39 -2.95", "O -0.73 -13.74 -5.12"]}, "run_times": ["the ground state of a slab in VASP, in PBEsol and then r²SCAN and then HSE06, with its answer to a field (124 atoms): 1,958 s on 16 vCPUs (AMD EPYC).", "a core hole of a slab in VASP, in PBEsol and then r²SCAN and then HSE06, 4 runs (124 atoms): 610 to 1,097 s each on 16 vCPUs (AMD EPYC, Intel Xeon)."]}